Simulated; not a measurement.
{"material": "amorphous Al₄₄Si₂₆B₁₈Mg₁₂ oxynitride with 8% N", "family": "silicate glasses and oxynitrides", "design": {"base": "Al", "second": "Mg", "second_percent": 12, "third": "Si", "third_percent": 26, "fourth": "B", "fourth_percent": 18, "nitrogen": 8}, "nominal_atomic_percent": {"Al": 17.53, "B": 7.17, "Mg": 4.78, "N": 4.81, "O": 55.34, "Si": 10.36}, "method": "One cell of this glass, which learned potentials quenched from the melt and DFT then relaxed. One cell's values scatter about the glass's. Springs kept the hot anions from pairing. So fast a quench leaves more disorder than a real glass has, and the composition may really crystallise or unmix. VASP then calculated the cells in r²SCAN+rVV10 at one k-point, without spin. A cell counts as relaxed if no force is over 0.15 eV/Å. A learned potential proposes how the ions follow a strain or a field, and directions in which it slides are pinned. That can leave one cell's modulus a fifth too high. The moduli are Voigt's averages, an upper bound. Neighbours are counted within 1.32 times the cation's usual distance to its three nearest anions, and their means are over the cations. The mean bond length averages each kind of bond's median. The formation energy is from the elements' crystals and molecules, whose runs had their own cutoff and k-meshes, with no correction. The electrons' responses are plain r²SCAN's. The spectrum is of independent electrons on a finer mesh, with the empty bands raised by HSE06's shift. Tauc's line is fitted where α is 30,000 to 200,000 per cm, and no gap is given where it ends well below the cells' lowest transitions. The index is at 633 nm, from ε∞ in a finite field, with that spectrum's dispersion.", "check_against_measurements": {"summary": "Against measurements on dense films and bulk glasses of oxides and oxynitrides, this method's mean error, and its root-mean-square error in a change, were: density 1% low and 5% (45 cases); Young's modulus 18% low and 21% (29 cases); index 1% high and 3% (34 cases); dielectric constant κ 3% low and 37% (76 cases); Tauc gap 13% low and 23% (31 cases, and 1 with no value). Over amorphous materials of all sorts, they were 1% high and 2% for 50 bond lengths, and 1% high and 13% for 53 coordination numbers. No formation energy or thermal conductivity was compared.", "properties": {"density": {"bar": "met", "least_change_taken_as_resolved": "12%"}, "Young's modulus": {"bar": "missed, with an error in a change of 21% (23% among films), against a bar of 11% and 64% for predicting no change", "least_change_taken_as_resolved": "26%"}, "refractive index": {"bar": "missed, with an error in a change of 4.1% among films, against a bar of 3.5% and 19% for predicting no change", "least_change_taken_as_resolved": "7%"}, "dielectric constant κ": {"bar": "missed, with an error in a change of 37% (45% among films), against a bar of 15% and 90% for predicting no change", "least_change_taken_as_resolved": "45%"}, "Tauc gap": {"bar": "missed, with an error in a change of 23%, against a bar of 9% and 39% for predicting no change", "least_change_taken_as_resolved": "26%"}, "mean bond length": {"bar": "missed, with an error in a change of 2.7% among films, against a bar of 2% and 22% for predicting no change", "least_change_taken_as_resolved": "4%"}, "mean coordination number": {"bar": "missed, with an error in a change of 13% (15% among films), against a bar of 10% and 69% for predicting no change", "least_change_taken_as_resolved": "17%"}}}, "atoms_in_the_cell": {"Al": 18, "B": 7, "Mg": 5, "N": 5, "O": 55, "Si": 10}, "density_g_per_cm3": 2.657, "youngs_modulus_gpa": 91.4, "mean_coordination": 4.1, "mean_bond_length_angstrom": 1.739, "formation_energy_ev_per_atom": -2.805, "static_dielectric_constant": 6.738, "refractive_index": 1.611, "tauc_gap_ev": 5.98, "bulk_modulus_gpa": 67.757, "shear_modulus_gpa": 35.838, "electronic_dielectric_constant": 2.558, "hse06_gap_between_levels_at_gamma_ev": 4.995, "failures": [], "structure_from_the_learned_potential": {"cubic_cell_side_angstrom": 10.632, "positions_angstrom": {"Al": [[7.178, 7.678, 7.959], [7.47, 4.532, 1.672], [10.624, 1.003, 2.698], [0.645, 8.652, 9.4], [2.546, 1.336, 0.274], [0.004, 4.486, 9.02], [5.464, 7.722, 5.66], [1.562, 9.525, 1.812], [8.582, 10.127, 9.426], [4.886, 2.47, 4.614], [5.721, 2.418, 8.396], [2.76, 4.992, 0.145], [9.019, 6.2, 3.142], [8.172, 9.064, 4.938], [5.477, 9.602, 8.682], [0.574, 4.072, 4.422], [2.541, 8.595, 4.559], [9.975, 5.987, 0.497]], "B": [[1.012, 3.561, 0.36], [0.148, 6.618, 7.946], [10.112, 3.567, 1.974], [8.046, 2.015, 9.121], [5.401, 0.811, 0.345], [3.973, 4.797, 8.408], [9.677, 8.745, 7.055]], "Mg": [[6.467, 10.363, 3.551], [3.818, 0.478, 5.994], [3.487, 0.794, 2.837], [3.44, 7.259, 7.516], [2.675, 3.962, 6.189]], "N": [[10.424, 7.431, 6.86], [9.496, 7.278, 1.71], [0.913, 4.938, 10.622], [7.331, 3.209, 8.92], [9.325, 4.712, 1.88]], "O": [[2.297, 3.069, 0.144], [7.272, 5.492, 3.208], [6.825, 5.219, 0.225], [7.13, 9.145, 9.078], [0.065, 3.036, 3.107], [10.416, 2.885, 8.458], [8.123, 9.392, 3.001], [5.497, 8.072, 7.486], [10.587, 7.042, 9.285], [0.442, 0.891, 4.356], [9.048, 7.514, 4.494], [9.132, 5.024, 9.755], [6.197, 1.695, 6.836], [6.234, 3.57, 4.716], [2.151, 10.026, 5.594], [2.128, 8.662, 8.327], [9.051, 9.567, 0.361], [5.633, 0.974, 9.608], [7.016, 2.88, 1.552], [8.946, 2.402, 6.257], [4.241, 9.209, 9.865], [10.21, 5.508, 4.522], [0.708, 5.399, 7.733], [10.05, 9.575, 5.858], [4.175, 1.002, 0.91], [2.241, 4.597, 4.286], [3.893, 2.934, 3.143], [8.942, 1.253, 2.241], [8.212, 0.939, 8.153], [6.381, 8.815, 4.742], [1.418, 8.85, 0.272], [6.455, 0.459, 1.224], [10.577, 9.756, 2.456], [1.143, 7.595, 4.456], [9.925, 9.398, 8.4], [0.74, 3.372, 6.002], [7.23, 6.024, 8.38], [4.906, 0.726, 4.199], [4.678, 5.405, 3.75], [3.678, 2.393, 5.87], [7.777, 0.236, 5.317], [2.845, 9.392, 3.004], [1.683, 0.792, 1.742], [3.643, 5.308, 7.188], [3.68, 5.619, 9.48], [10.61, 2.822, 0.848], [8.396, 1.367, 10.309], [3.076, 5.164, 1.788], [8.243, 8.522, 6.81], [4.43, 3.528, 8.603], [4.134, 10.371, 7.727], [2.234, 0.468, 9.471], [3.731, 7.824, 5.559], [0.551, 0.971, 6.959], [6.304, 6.19, 5.596]], "Si": [[3.084, 9.857, 8.924], [7.745, 1.313, 6.493], [7.765, 1.518, 1.233], [10.471, 7.045, 5.181], [0.645, 0.02, 5.655], [6.146, 5.145, 4.407], [7.516, 4.858, 9.448], [10.446, 2.41, 6.925], [9.225, 8.946, 1.856], [3.454, 4.513, 3.182]]}}, "structure_relaxed_by_dft": {"cubic_cell_side_angstrom": 10.615, "positions_angstrom": {"Al": [[7.163, 7.682, 7.958], [7.451, 4.522, 1.678], [0.008, 1.013, 2.699], [0.637, 8.64, 9.392], [2.549, 1.344, 0.272], [10.608, 4.478, 9.007], [5.45, 7.698, 5.662], [1.572, 9.517, 1.816], [8.578, 10.128, 9.408], [4.891, 2.457, 4.616], [5.696, 2.409, 8.376], [2.757, 4.993, 0.139], [9.008, 6.183, 3.135], [8.15, 9.044, 4.925], [5.471, 9.607, 8.683], [0.571, 4.052, 4.415], [2.542, 8.577, 4.555], [9.956, 5.986, 0.485]], "B": [[1.016, 3.56, 0.352], [0.152, 6.605, 7.932], [10.085, 3.549, 1.964], [8.037, 2.027, 9.098], [5.392, 0.809, 0.349], [3.969, 4.799, 8.385], [9.659, 8.728, 7.038]], "Mg": [[6.441, 10.319, 3.525], [3.81, 0.476, 5.987], [3.476, 0.814, 2.841], [3.434, 7.248, 7.521], [2.67, 3.956, 6.184]], "N": [[10.404, 7.411, 6.846], [9.471, 7.268, 1.701], [0.907, 4.935, 10.605], [7.311, 3.212, 8.895], [9.307, 4.699, 1.869]], "O": [[2.309, 3.077, 0.124], [7.266, 5.48, 3.214], [6.798, 5.208, 0.236], [7.124, 9.15, 9.07], [0.064, 3.019, 3.097], [10.374, 2.878, 8.453], [8.115, 9.384, 2.992], [5.486, 8.075, 7.48], [10.563, 7.028, 9.277], [0.468, 0.898, 4.353], [9.029, 7.5, 4.48], [9.109, 5.015, 9.742], [6.181, 1.686, 6.817], [6.241, 3.55, 4.712], [2.151, 9.997, 5.598], [2.118, 8.644, 8.318], [9.058, 9.573, 0.358], [5.623, 0.97, 9.592], [7.002, 2.868, 1.553], [8.934, 2.393, 6.229], [4.23, 9.201, 9.858], [10.195, 5.491, 4.508], [0.72, 5.384, 7.728], [10.033, 9.558, 5.834], [4.169, 1.003, 0.917], [2.235, 4.583, 4.278], [3.898, 2.925, 3.141], [8.943, 1.253, 2.236], [8.197, 0.94, 8.127], [6.363, 8.783, 4.728], [1.417, 8.839, 0.278], [6.452, 0.445, 1.225], [10.571, 9.744, 2.462], [1.145, 7.576, 4.437], [9.911, 9.385, 8.386], [0.74, 3.361, 5.999], [7.202, 6.029, 8.384], [4.9, 0.717, 4.194], [4.68, 5.391, 3.754], [3.673, 2.39, 5.861], [7.763, 0.226, 5.298], [2.85, 9.386, 3.007], [1.683, 0.802, 1.742], [3.653, 5.306, 7.156], [3.664, 5.639, 9.451], [10.606, 2.812, 0.84], [8.384, 1.371, 10.287], [3.068, 5.157, 1.786], [8.224, 8.508, 6.796], [4.416, 3.527, 8.6], [4.124, 10.36, 7.717], [2.219, 0.479, 9.452], [3.722, 7.805, 5.56], [0.546, 0.959, 6.962], [6.297, 6.17, 5.611]], "Si": [[3.069, 9.844, 8.914], [7.729, 1.306, 6.473], [7.759, 1.508, 1.231], [10.455, 7.031, 5.165], [0.649, 0.016, 5.649], [6.15, 5.131, 4.414], [7.489, 4.851, 9.438], [10.426, 2.399, 6.917], [9.22, 8.939, 1.851], [3.453, 4.505, 3.179]]}}, "run_times": ["melt and quench on the learned potential PET-MAD-S 1.6 (with VASP's single points, to correct its pressure), 6 runs (98 to 103 atoms): 7,076 to 9,046 s each on 4 vCPUs (AMD EPYC).", "r²SCAN+rVV10 relaxation in VASP, 6 runs (98 to 103 atoms): 177 to 551 s each on 16 vCPUs (AMD EPYC, Intel Xeon).", "r²SCAN response to a field in VASP, 4 runs (100 to 103 atoms): 609 to 1,203 s each on 16 vCPUs (AMD EPYC).", "r²SCAN+rVV10 force constants in VASP, 4 runs (100 to 103 atoms): 309 to 606 s each on 16 vCPUs (AMD EPYC, Intel Xeon).", "r²SCAN+rVV10 elastic constants in VASP, 6 runs (98 to 103 atoms): 553 to 828 s each on 16 vCPUs (AMD EPYC, Intel Xeon).", "HSE06 levels in VASP, 4 runs (100 to 103 atoms): 75 to 132 s each on 16 vCPUs (AMD EPYC, Intel Xeon).", "r²SCAN optical spectrum in VASP, 4 runs (100 to 103 atoms): 277 to 715 s each on 16 vCPUs (AMD EPYC, Intel Xeon)."]}